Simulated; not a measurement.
{"material": "amorphous Sr₀.₆Zn₀.₄O₁ on monolayer MoSe₂", "family": "amorphous insulators on monolayer channels", "design": {"channel": "MoSe2", "host": "Sr", "guest": "Zn", "share": 0.4, "nitrogen": 0}, "what": "one periodic stack of amorphous Sr₀.₆Zn₀.₄O₁ and monolayer MoSe₂, with two interfaces", "formula": "Mo12Sr40Zn27H8O71Se24", "method": "A stack is periodic, with one perfect trigonal prismatic sheet of 12 formula units between the two faces of a film of the insulator. The film was melted and quenched alone by the learned potential PET-MAD, with every mass set to 25 u, and four hydrogens on each face, which extra anions balance (two H₂O in an oxide). Restraints kept it within 21 Å, the anions apart, and each hydrogen on an anion near its face. That potential, with D3's dispersion, laid the sheet on the film and set the stack's height. Then r²SCAN+rVV10 relaxed its atoms for up to about eight steps at Γ, and r²SCAN at one other k-point lined up the sheet and the film's middle by the potentials at their atoms. The insulator's edges are medians over 6 cells of the glass alone, which PET-MAD quenched and r²SCAN relaxed. They are from PBE0 with 1/ε∞ of exact exchange, in one snapshot of PET-MAD's zero-point and 300 K vibrations. The sheet is cut from the 2H crystal, as r²SCAN+rVV10 relaxes that. Its edges are the free sheet's in HSE06, each moved as spin–orbit coupling moves r²SCAN's. The code is our DFT code, but for the crystal, the spin–orbit shifts and the glass's ε∞, which are VASP's.", "check_against_measurements": {"summary": "This method failed its check, against 20 barriers for holes by photoemission on MoS₂ and WS₂ of one or more layers. A change of insulator was 1.31 eV off (root mean square), where 0.5 was allowed and predicting no change gives 1.28. The values were 1.0 eV off, and the worst, one each of TiO₂ and ZnO, 2.5 eV. Three changes of channel on silica were 0.95 eV off, against 0.57. Six conduction edges by internal photoemission were from 0.4 eV too low to 1.4 eV too high. These figures are from before hydrogen was tethered to the anions in the melt. The channel's gap, which the barrier for electrons subtracts, is unchecked, as are the density, the permittivity and the bonds.", "properties": {}}, "caveats": ["The barriers rest on the dipoles of the film's faces, which the potential and the assumed amount of hydrogen set, and the standard errors leave that out. The potential feels no long-range field, and nothing keeps a film unpolarised. So a stack's barriers are for the film's middle, between faces whose own can differ by 2 eV. An insulator that is grown on a sheet may meet it quite differently, and its screening of the sheet's gap isn't included.", "A stack has a gap if r²SCAN gives it over 0.3 eV at its one k-point. The others are averaged in, and the mean is unsound if they are the majority.", "By our own rule, a cell is partly crystallised if its cations' strongest Bragg peak is over half a perfect crystal's. Glassy ones have 0.15 to 0.4 of it, and some lie between.", "The hybrid's gaps of these glasses can miss those of real films by about 2 eV either way. Silica's is 9.9 eV against a measured 8.9 (Afanas'ev and Stesmans, 2000).", "The quick quench leaves defects in some films, such as molecules of water, or silicon with under four anions."], "this_stack": {"electron_barrier_ev": null, "hole_barrier_ev": null, "r2scan_gap_at_one_k_point_ev": 0.117}, "mean_of_all_stacks": {"electron_barrier_ev": null, "hole_barrier_ev": null, "percent_with_a_gap": 25.0}, "partly_crystallised": false, "strongest_bragg_peak_of_the_cations": 0.177, "closest_pair_across_without_hydrogen": {"atoms": "Se–O", "angstrom": 3.1}, "hydrogens_on_no_anion": 0, "oxygens_with_two_or_more_hydrogens": 0, "quench_ps": 15.0, "structure_from_learned_potential": {"lattice_angstrom": [[11.46, 0.0, 0.0], [-5.73, 9.924, 0.0], [0.0, 0.0, 27.961]], "sites_fractional": [["Mo", 0.1921, 0.6918, 0.057], ["Se", 0.8595, 0.3569, 0.9973], ["Se", 0.8569, 0.356, 0.1156], ["Mo", 0.3595, 0.0244, 0.0563], ["Se", 0.0258, 0.6895, 0.9973], ["Se", 0.0247, 0.6904, 0.1158], ["Mo", 0.1913, 0.1898, 0.0571], ["Se", 0.8594, 0.8574, 0.997], ["Se", 0.8588, 0.8563, 0.1154], ["Mo", 0.3586, 0.5222, 0.0567], ["Se", 0.0256, 0.1909, 0.9974], ["Se", 0.0245, 0.1894, 0.116], ["Mo", 0.5248, 0.8576, 0.0566], ["Se", 0.1926, 0.5246, 0.9989], ["Se", 0.1916, 0.5238, 0.1156], ["Mo", 0.5257, 0.3558, 0.0565], ["Se", 0.1919, 0.0243, 0.9977], ["Se", 0.1918, 0.0227, 0.1156], ["Mo", 0.6946, 0.6899, 0.056], ["Se", 0.3579, 0.3553, 0.9982], ["Se", 0.3595, 0.3564, 0.1162], ["Mo", 0.8598, 0.0235, 0.0564], ["Se", 0.5251, 0.6898, 0.9981], ["Se", 0.529, 0.6917, 0.1136], ["Mo", 0.6906, 0.1906, 0.0562], ["Se", 0.3583, 0.8565, 0.9972], ["Se", 0.3598, 0.8593, 0.1156], ["Mo", 0.859, 0.5239, 0.0565], ["Se", 0.525, 0.1898, 0.9964], ["Se", 0.5253, 0.1901, 0.1159], ["Mo", 0.0254, 0.8564, 0.0564], ["Se", 0.6924, 0.5222, 0.9974], ["Se", 0.6922, 0.523, 0.1158], ["Mo", 0.0247, 0.3559, 0.0569], ["Se", 0.6922, 0.0238, 0.9978], ["Se", 0.6925, 0.0244, 0.1152], ["O", 0.262, 0.6294, 0.7567], ["Sr", 0.1687, 0.5996, 0.4125], ["Sr", 0.935, 0.7704, 0.3871], ["O", 0.0915, 0.4768, 0.4887], ["O", 0.963, 0.8098, 0.5226], ["O", 0.6892, 0.3082, 0.3324], ["Zn", 0.7749, 0.0051, 0.3747], ["Zn", 0.436, 0.5101, 0.3039], ["Sr", 0.0519, 0.0109, 0.2982], ["Sr", 0.997, 0.6215, 0.6609], ["Zn", 0.1875, 0.3799, 0.3445], ["O", 0.4548, 0.2716, 0.4275], ["Sr", 0.4329, 0.0236, 0.5869], ["Zn", 0.6368, 0.5023, 0.6033], ["Zn", 0.4513, 0.3598, 0.7882], ["O", 0.2651, 0.4774, 0.2837], ["Zn", 0.8785, 0.6674, 0.5711], ["Sr", 0.4488, 0.0922, 0.8279], ["Zn", 0.7985, 0.0954, 0.6549], ["O", 0.2885, 0.1132, 0.7746], ["O", 0.5016, 0.5512, 0.6256], ["O", 0.6848, 0.5623, 0.5341], ["O", 0.4545, 0.0277, 0.3566], ["O", 0.6069, 0.7946, 0.4849], ["Sr", 0.4185, 0.2151, 0.3279], ["Sr", 0.4892, 0.6066, 0.5393], ["O", 0.2388, 0.7109, 0.2194], ["O", 0.8059, 0.8141, 0.8689], ["Sr", 0.8443, 0.1779, 0.222], ["Sr", 0.6959, 0.4137, 0.4086], ["O", 0.0891, 0.1336, 0.4665], ["Sr", 0.5765, 0.8279, 0.6344], ["O", 0.8622, 0.1476, 0.5159], ["O", 0.6413, 0.0858, 0.6304], ["Zn", 0.675, 0.272, 0.2599], ["Zn", 0.8719, 0.3058, 0.3236], ["Zn", 0.366, 0.3595, 0.4047], ["Sr", 0.3671, 0.0339, 0.4463], ["O", 0.3209, 0.4146, 0.7952], ["Zn", 0.4302, 0.848, 0.3756], ["Sr", 0.0082, 0.0098, 0.6691], ["O", 0.2992, 0.4797, 0.4037], ["O", 0.5042, 0.6105, 0.8834], ["O", 0.7952, 0.1107, 0.3124], ["O", 0.9205, 0.0167, 0.2301], ["O", 0.9678, 0.299, 0.7974], ["O", 0.5539, 0.8515, 0.2209], ["Sr", 0.0391, 0.9552, 0.8758], ["O", 0.878, 0.3877, 0.2594], ["Sr", 0.6844, 0.566, 0.8756], ["O", 0.3279, 0.3714, 0.5368], ["O", 0.9524, 0.5412, 0.5627], ["O", 0.0336, 0.4063, 0.3585], ["Zn", 0.1385, 0.9283, 0.767], ["Zn", 0.24, 0.9147, 0.6642], ["O", 0.167, 0.9491, 0.395], ["O", 0.1048, 0.1773, 0.8673], ["Zn", 0.8291, 0.787, 0.8007], ["Sr", 0.3345, 0.5216, 0.6992], ["Sr", 0.6653, 0.6127, 0.7012], ["O", 0.253, 0.0088, 0.2856], ["O", 0.9834, 0.9455, 0.7869], ["Sr", 0.3959, 0.618, 0.2129], ["O", 0.5388, 0.8889, 0.8218], ["O", 0.3485, 0.1063, 0.6596], ["O", 0.5686, 0.622, 0.2587], ["O", 0.2001, 0.887, 0.8314], ["O", 0.2565, 0.7482, 0.3374], ["Sr", 0.0986, 0.5317, 0.8136], ["O", 0.2014, 0.2595, 0.6918], ["Zn", 0.4857, 0.8585, 0.4959], ["Zn", 0.9203, 0.4699, 0.4945], ["Zn", 0.2747, 0.7108, 0.6154], ["O", 0.3538, 0.8093, 0.4424], ["Sr", 0.3358, 0.285, 0.6167], ["Sr", 0.7533, 0.073, 0.7859], ["O", 0.113, 0.4353, 0.8891], ["O", 0.5326, 0.3329, 0.8431], ["Zn", 0.2411, 0.907, 0.3415], ["O", 0.6041, 0.1513, 0.7653], ["O", 0.728, 0.6362, 0.4272], ["O", 0.2947, 0.0758, 0.5271], ["Zn", 0.9846, 0.247, 0.8643], ["O", 0.5392, 0.3284, 0.25], ["O", 0.3729, 0.7463, 0.5562], ["O", 0.8851, 0.1024, 0.7132], ["Sr", 0.113, 0.1953, 0.7781], ["O", 0.522, 0.4633, 0.3502], ["Sr", 0.4175, 0.8565, 0.7425], ["Zn", 0.1188, 0.9534, 0.5611], ["O", 0.5937, 0.8506, 0.3576], ["O", 0.898, 0.545, 0.8492], ["Sr", 0.7099, 0.8512, 0.281], ["O", 0.7379, 0.3303, 0.487], ["Sr", 0.0055, 0.3445, 0.6992], ["Sr", 0.1275, 0.4133, 0.5672], ["Zn", 0.3312, 0.2038, 0.7139], ["Sr", 0.4049, 0.9362, 0.2561], ["O", 0.6157, 0.1129, 0.225], ["O", 0.7947, 0.1214, 0.8812], ["Sr", 0.6314, 0.8554, 0.8935], ["Sr", 0.5474, 0.6674, 0.4098], ["O", 0.9127, 0.9715, 0.3933], ["O", 0.7554, 0.1415, 0.4126], ["O", 0.8465, 0.4246, 0.7061], ["Sr", 0.0034, 0.2724, 0.4411], ["Sr", 0.4844, 0.6578, 0.8], ["Zn", 0.6453, 0.1236, 0.3554], ["Sr", 0.1084, 0.565, 0.2842], ["O", 0.0959, 0.105, 0.5814], ["Sr", 0.1486, 0.7261, 0.5176], ["O", 0.699, 0.613, 0.7872], ["O", 0.9451, 0.2564, 0.6171], ["Zn", 0.8217, 0.6447, 0.4835], ["O", 0.5366, 0.0468, 0.5084], ["Sr", 0.3144, 0.3874, 0.8815], ["O", 0.2047, 0.2202, 0.3547], ["O", 0.8063, 0.6367, 0.6338], ["O", 0.1719, 0.5387, 0.6422], ["O", 0.1644, 0.833, 0.5982], ["Sr", 0.7159, 0.5464, 0.2849], ["Sr", 0.7399, 0.3992, 0.783], ["Zn", 0.709, 0.1423, 0.4791], ["Sr", 0.8509, 0.9343, 0.4851], ["Sr", 0.7735, 0.2848, 0.5761], ["Zn", 0.9206, 0.1024, 0.5754], ["O", 0.3751, 0.8555, 0.6584], ["Sr", 0.5219, 0.3164, 0.5133], ["O", 0.9599, 0.6142, 0.4474], ["O", 0.5478, 0.7408, 0.7147], ["Zn", 0.1137, 0.0825, 0.4051], ["Sr", 0.6054, 0.2354, 0.6843], ["Zn", 0.2086, 0.1896, 0.5175], ["O", 0.8779, 0.7706, 0.3056], ["O", 0.5724, 0.3107, 0.5984], ["O", 0.8128, 0.9506, 0.6176], ["O", 0.0909, 0.841, 0.7066], ["O", 0.5127, 0.3733, 0.7226], ["H", 0.5883, 0.9443, 0.2104], ["H", 0.9361, 0.9804, 0.2013], ["H", 0.1968, 0.7196, 0.1909], ["H", 0.5031, 0.3003, 0.2184], ["H", 0.1031, 0.453, 0.922], ["H", 0.1645, 0.7951, 0.841], ["H", 0.9117, 0.507, 0.8779], ["H", 0.7663, 0.1686, 0.9023]]}, "structure_after_r2scan": {"lattice_angstrom": [[11.46, 0.0, 0.0], [-5.73, 9.924, 0.0], [0.0, 0.0, 27.961]], "sites_fractional": [["Mo", 0.2609, 0.694, 0.0529], ["Se", 0.9248, 0.3582, 0.9944], ["Se", 0.9267, 0.3592, 0.1134], ["Mo", 0.4285, 0.0281, 0.0533], ["Se", 0.0933, 0.6927, 0.9937], ["Se", 0.0942, 0.6935, 0.1124], ["Mo", 0.2594, 0.1933, 0.0535], ["Se", 0.9272, 0.8601, 0.9941], ["Se", 0.9283, 0.8595, 0.1134], ["Mo", 0.4288, 0.5272, 0.0533], ["Se", 0.0928, 0.1921, 0.9937], ["Se", 0.0939, 0.1932, 0.1135], ["Mo", 0.593, 0.8582, 0.0541], ["Se", 0.2616, 0.5262, 0.994], ["Se", 0.2585, 0.5252, 0.1114], ["Mo", 0.5936, 0.3587, 0.0533], ["Se", 0.2604, 0.0272, 0.9938], ["Se", 0.2611, 0.027, 0.1129], ["Mo", 0.7609, 0.6936, 0.054], ["Se", 0.4271, 0.3598, 0.9939], ["Se", 0.4273, 0.3595, 0.1129], ["Mo", 0.9286, 0.0264, 0.0541], ["Se", 0.5945, 0.6926, 0.9939], ["Se", 0.5947, 0.6929, 0.1134], ["Mo", 0.7582, 0.1933, 0.0541], ["Se", 0.4282, 0.8605, 0.9938], ["Se", 0.4267, 0.8606, 0.1129], ["Mo", 0.9274, 0.5262, 0.0537], ["Se", 0.5942, 0.1933, 0.9935], ["Se", 0.5924, 0.1931, 0.114], ["Mo", 0.0941, 0.8599, 0.0534], ["Se", 0.761, 0.5268, 0.9943], ["Se", 0.7602, 0.5254, 0.1132], ["Mo", 0.092, 0.3574, 0.0533], ["Se", 0.7614, 0.027, 0.9957], ["Se", 0.7597, 0.0257, 0.1132], ["O", 0.2565, 0.658, 0.7659], ["Sr", 0.15, 0.5908, 0.4119], ["Sr", 0.9186, 0.7649, 0.3888], ["O", 0.0708, 0.4705, 0.4884], ["O", 0.9425, 0.8023, 0.5234], ["O", 0.6748, 0.3042, 0.3299], ["Zn", 0.7524, 0.9983, 0.3763], ["Zn", 0.4242, 0.5048, 0.3049], ["Sr", 0.0484, 0.9983, 0.2977], ["Sr", 0.9752, 0.6266, 0.6649], ["Zn", 0.1719, 0.3733, 0.3423], ["O", 0.4351, 0.2631, 0.4274], ["Sr", 0.4114, 0.0291, 0.5881], ["Zn", 0.6132, 0.4971, 0.6049], ["Zn", 0.4261, 0.3641, 0.7908], ["O", 0.2572, 0.4761, 0.2817], ["Zn", 0.8573, 0.658, 0.572], ["Sr", 0.4298, 0.1031, 0.8281], ["Zn", 0.7748, 0.0925, 0.6573], ["O", 0.2698, 0.1269, 0.7776], ["O", 0.4785, 0.5483, 0.628], ["O", 0.6628, 0.558, 0.5355], ["O", 0.4393, 0.0204, 0.3582], ["O", 0.5847, 0.7892, 0.4859], ["Sr", 0.4044, 0.2067, 0.3269], ["Sr", 0.4678, 0.6021, 0.5413], ["O", 0.2497, 0.7121, 0.2191], ["O", 0.8004, 0.8206, 0.8743], ["Sr", 0.8249, 0.1553, 0.2258], ["Sr", 0.6746, 0.4057, 0.4084], ["O", 0.0663, 0.1238, 0.4656], ["Sr", 0.5493, 0.8263, 0.6325], ["O", 0.8386, 0.1408, 0.516], ["O", 0.6202, 0.0868, 0.6326], ["Zn", 0.663, 0.2672, 0.2554], ["Zn", 0.8558, 0.3021, 0.3218], ["Zn", 0.3462, 0.3493, 0.4034], ["Sr", 0.34, 0.0265, 0.4473], ["O", 0.3016, 0.4258, 0.7986], ["Zn", 0.4147, 0.8426, 0.3793], ["Sr", 0.9908, 0.015, 0.6699], ["O", 0.2799, 0.4696, 0.4024], ["O", 0.4886, 0.6252, 0.8898], ["O", 0.7689, 0.1021, 0.3123], ["O", 0.9128, 0.0041, 0.2312], ["O", 0.9571, 0.3063, 0.8], ["O", 0.5698, 0.8565, 0.2197], ["Sr", 0.0368, 0.9592, 0.8738], ["O", 0.8649, 0.377, 0.2559], ["Sr", 0.6671, 0.5719, 0.8782], ["O", 0.3037, 0.3687, 0.5376], ["O", 0.9334, 0.5344, 0.5622], ["O", 0.0186, 0.4007, 0.3559], ["Zn", 0.1269, 0.9367, 0.7668], ["Zn", 0.221, 0.9178, 0.6664], ["O", 0.1495, 0.9486, 0.3904], ["O", 0.0893, 0.1819, 0.8719], ["Zn", 0.8131, 0.7963, 0.8039], ["Sr", 0.3108, 0.5338, 0.7027], ["Sr", 0.6436, 0.6211, 0.702], ["O", 0.2502, 0.9985, 0.283], ["O", 0.972, 0.9512, 0.7903], ["Sr", 0.4041, 0.6221, 0.2125], ["O", 0.5379, 0.9042, 0.8237], ["O", 0.3287, 0.1108, 0.6626], ["O", 0.5635, 0.6183, 0.2611], ["O", 0.1913, 0.8828, 0.8275], ["O", 0.2448, 0.7401, 0.3374], ["Sr", 0.071, 0.5414, 0.8153], ["O", 0.1841, 0.27, 0.6942], ["Zn", 0.4619, 0.852, 0.498], ["Zn", 0.8989, 0.4624, 0.4936], ["Zn", 0.2455, 0.7165, 0.6164], ["O", 0.3294, 0.8018, 0.4439], ["Sr", 0.3114, 0.2857, 0.6176], ["Sr", 0.7427, 0.0915, 0.7873], ["O", 0.1028, 0.4484, 0.891], ["O", 0.5043, 0.3392, 0.8477], ["Zn", 0.2275, 0.8971, 0.341], ["O", 0.5834, 0.1576, 0.7658], ["O", 0.7075, 0.627, 0.428], ["O", 0.2719, 0.0743, 0.5277], ["Zn", 0.9738, 0.2575, 0.8673], ["O", 0.5266, 0.3226, 0.2481], ["O", 0.3475, 0.7364, 0.5579], ["O", 0.867, 0.1047, 0.715], ["Sr", 0.0963, 0.2029, 0.7802], ["O", 0.5071, 0.4531, 0.3506], ["Sr", 0.4206, 0.8778, 0.7416], ["Zn", 0.0964, 0.9485, 0.5615], ["O", 0.5744, 0.8406, 0.3584], ["O", 0.857, 0.5224, 0.854], ["Sr", 0.707, 0.8422, 0.286], ["O", 0.7149, 0.3248, 0.4871], ["Sr", 0.9842, 0.3447, 0.6989], ["Sr", 0.1072, 0.4234, 0.5694], ["Zn", 0.315, 0.2142, 0.7156], ["Sr", 0.4106, 0.9275, 0.2629], ["O", 0.5999, 0.1081, 0.2191], ["O", 0.7833, 0.1402, 0.8859], ["Sr", 0.6289, 0.8742, 0.8944], ["Sr", 0.526, 0.6575, 0.4119], ["O", 0.8922, 0.9639, 0.3909], ["O", 0.7372, 0.1373, 0.4132], ["O", 0.829, 0.428, 0.7097], ["Sr", 0.9817, 0.2654, 0.4421], ["Sr", 0.4638, 0.6694, 0.8036], ["Zn", 0.6296, 0.123, 0.3562], ["Sr", 0.0998, 0.5616, 0.2818], ["O", 0.0727, 0.0995, 0.5825], ["Sr", 0.1284, 0.7211, 0.517], ["O", 0.6782, 0.6243, 0.7904], ["O", 0.9246, 0.2546, 0.6177], ["Zn", 0.8006, 0.6361, 0.4847], ["O", 0.5116, 0.0408, 0.5093], ["Sr", 0.2988, 0.396, 0.8836], ["O", 0.1899, 0.2134, 0.3515], ["O", 0.7828, 0.6308, 0.6347], ["O", 0.1472, 0.5446, 0.6464], ["O", 0.1463, 0.8309, 0.5995], ["Sr", 0.7029, 0.5341, 0.287], ["Sr", 0.7104, 0.4082, 0.7824], ["Zn", 0.6839, 0.1349, 0.4795], ["Sr", 0.8299, 0.9275, 0.4863], ["Sr", 0.752, 0.2813, 0.5758], ["Zn", 0.8993, 0.1009, 0.5764], ["O", 0.3563, 0.8601, 0.6594], ["Sr", 0.4987, 0.3135, 0.5132], ["O", 0.9433, 0.6107, 0.4478], ["O", 0.5258, 0.7451, 0.7151], ["Zn", 0.0926, 0.08, 0.403], ["Sr", 0.5869, 0.242, 0.6844], ["Zn", 0.1833, 0.1867, 0.5179], ["O", 0.8696, 0.7581, 0.3061], ["O", 0.5474, 0.3046, 0.5983], ["O", 0.7889, 0.9503, 0.6199], ["O", 0.0668, 0.8503, 0.7066], ["O", 0.5001, 0.3794, 0.7271], ["H", 0.5831, 0.9419, 0.2074], ["H", 0.9157, 0.9514, 0.2049], ["H", 0.2049, 0.7319, 0.194], ["H", 0.4782, 0.2814, 0.2191], ["H", 0.0822, 0.4762, 0.9207], ["H", 0.2199, 0.8178, 0.8214], ["H", 0.8646, 0.4707, 0.8799], ["H", 0.7463, 0.1961, 0.8952]]}, "definitions": "The barrier for holes is the channel's valence edge less the insulator's, and that for electrons is the insulator's conduction edge less the channel's. By our own rule, the glass's valence edge passes over one filled level for every 20 anions, which in oxides usually puts it 0.2 to 0.7 eV under the highest, and with nitrogen can put it further. Its conduction edge passes over up to as many empty levels that are spread over fewer than ten atoms.", "notes_on_the_results": {"why_null": "Most of this design's stacks have no gap, so charge can cross their interfaces and pin the line-up. The mean barriers are left null, as are those of each stack with no gap."}, "run_times": ["r²SCAN and HSE06 on the channel in our DFT code, 2 runs (3 to 12 atoms): 10 to 58 s each on 16 vCPUs (AMD EPYC).", "melt, quench and vibrations of the glass with PET-MAD, 6 runs (114 atoms): 1,550 to 1,658 s each on 4 vCPUs (AMD EPYC).", "r²SCAN relaxation of the glass in our DFT code, 6 runs (114 atoms): 339 to 932 s each on 16 vCPUs (AMD EPYC).", "levels of the glass in our DFT code, once with HSE06 and twice with dielectric-dependent PBE0, 6 runs (114 atoms): 404 to 827 s each on 16 vCPUs (AMD EPYC, Intel Xeon).", "melt and quench of the film with PET-MAD, 16 runs (146 atoms): 1,194 to 2,770 s each on 4 vCPUs (AMD EPYC, Intel Xeon).", "relaxation of the sheet on the film with PET-MAD and D3, 16 runs (182 atoms): 185 to 622 s each on 4 vCPUs (AMD EPYC, Intel Xeon).", "r²SCAN+rVV10 relaxation of the stack in our DFT code, 16 runs (182 atoms): 108 to 421 s each on 16 vCPUs (AMD EPYC, Intel Xeon)."]}